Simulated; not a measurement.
{"formula": "K2CuP3S9", "space_group": "P2_1/c", "property": "relaxed structure and formation energy", "method": {"name": "r²SCAN+rVV10", "program": "dft"}, "notes": ["A learned potential took the relaxation's first steps, and DFT finished it. No distortion of lower symmetry was looked for, except any that an order of spins or orbitals brings, so the crystal may be unstable against one.", "The hull is built from a list of measured and predicted phases of these elements, in the same method. Most of those were relaxed by a learned potential and then loosely by DFT, which in a few left the potential's cell as it was.", "In our tests the cohesive energies of 22 transition metals missed by 0.4 eV per atom on average, and a compound carries its elements' errors in proportion.", "A label such as K1 counts that element's sites, in the structure's order.", "The formation energy is relative to bcc K, fcc Cu, black P (measured enthalpies usually start from red P or else from white P, which lies higher) and orthorhombic S₈.", "Our list of phases has no other structure of this formula, so none was compared.", "r²SCAN+rVV10 puts Cu's and Ag's filled d levels too high, so such a compound's gap is typically 0.6 to 1.1 eV too narrow, and can close."], "values": {"formation_energy_eV_per_atom": -0.648, "energy_above_hull_meV_per_atom": 0, "cohesive_energy_eV_per_atom": 3.6, "band_gap_eV": 2.03, "gap_is_direct": false, "least_direct_gap_eV": 2.07, "density_g_per_cm3": 2.35, "volume_Å3_per_atom": 24.68, "magnetic_order": "none", "dimensions_of_bonding": 3, "is_polar": false, "nearest_neighbours_Å": {"P–S": 1.96, "Cu–S": 2.26, "K–S": 3.21}, "neighbours": {"K1": "9 S at 3.28 to 3.74 Å [1 more S at 4.09 Å]", "K2": "9 S at 3.21 to 3.90 Å and 1 Cu at 3.79 Å [3 more S at 4.47 to 4.55 Å]", "Cu": "4 S (1 at 2.26, 2 at 2.28 and 1 at 2.29 Å) [CuS₄ tetrahedron, angles 100 to 113°]", "P1, P2 and P3": "4 S at 1.96 to 2.14 Å", "S1 and S4": "1 P at 1.99 Å, 1 Cu at 2.28 Å (P–S–Cu 103 to 104°) and 2 K at 3.21 to 3.41 Å", "S2": "1 P at 2.00 Å, 1 Cu at 2.29 Å (P–S–Cu 102°) and 3 K (1 at 3.37, 1 at 3.39 and 1 at 3.74 Å)", "S3 and S9": "1 P at 1.96 to 1.98 Å and 3 K at 3.27 to 3.63 Å", "S5": "2 P at 2.13 and 2.14 Å (110° apart) and 2 K at 3.52 and 3.90 Å", "S6 and S7": "2 P at 2.12 to 2.14 Å (110 to 111° apart) and 1 K at 3.50 to 3.63 Å", "S8": "1 P at 1.99 Å, 1 Cu at 2.26 Å (P–S–Cu 111°) and 1 K at 3.32 Å"}, "shortest_distances_of_other_pairs_Å": {"K–P": 3.78}, "lowest_mixture_of_other_formulas": [{"formula": "K2P2S6", "space_group": "Immm", "share_of_atoms": 0.667, "formation_energy_eV_per_atom": -0.796, "structure_is_from": "the Materials Project"}, {"formula": "CuPS3", "space_group": "P4_2/mnm", "share_of_atoms": 0.333, "formation_energy_eV_per_atom": -0.304, "structure_is_from": "the Materials Project"}], "energy_above_that_mixture_meV_per_atom": -15}, "structure": {"cell": {"a": 6.804, "b": 23.355, "c": 10.649, "beta": 118.96}, "sites": [["K", "4e", -0.0048, 0.0459, 0.2375], ["K", "4e", 0.3064, 0.6946, 0.1284], ["Cu", "4e", 0.2449, 0.607, 0.8121], ["P", "4e", 0.0888, 0.2232, 0.7819], ["P", "4e", 0.2176, 0.0974, 0.6577], ["P", "4e", 0.2448, 0.0999, 0.9938], ["S", "4e", 0.0706, 0.5739, 0.5824], ["S", "4e", 0.0996, 0.57, 0.9486], ["S", "4e", 0.1663, 0.1951, 0.3037], ["S", "4e", 0.2375, 0.7045, 0.8079], ["S", "4e", 0.2412, 0.1884, 0.6641], ["S", "4e", 0.2831, 0.19, 0.9926], ["S", "4e", 0.3938, 0.0666, 0.8723], ["S", "4e", 0.4016, 0.0715, 0.5687], ["S", "4e", 0.4593, 0.0777, 0.193]], "relaxed_in": "r²SCAN+rVV10", "before_relaxation": {"source": "a calculated one from the Materials Project", "space_group": "P2_1/c", "cell": {"a": 6.906, "b": 24.341, "c": 10.991, "beta": 118.87}, "sites": [["K", "4e", 0.0095, 0.0442, 0.2381], ["K", "4e", 0.2979, 0.6957, 0.1276], ["Cu", "4e", 0.2371, 0.6085, 0.8078], ["P", "4e", 0.0956, 0.2209, 0.7809], ["P", "4e", 0.2223, 0.0992, 0.661], ["P", "4e", 0.2511, 0.1018, 0.9888], ["S", "4e", 0.0598, 0.5757, 0.5831], ["S", "4e", 0.0916, 0.5725, 0.9419], ["S", "4e", 0.1756, 0.2007, 0.3028], ["S", "4e", 0.2278, 0.7034, 0.8071], ["S", "4e", 0.2461, 0.1869, 0.6663], ["S", "4e", 0.2859, 0.1887, 0.986], ["S", "4e", 0.3971, 0.0695, 0.8696], ["S", "4e", 0.4076, 0.0748, 0.5755], ["S", "4e", 0.4658, 0.0813, 0.1829]]}}, "notes_on_the_results": {"notes": ["Through its 4 S, Cu shares corners with 4 P. Through their 4 S, P1 and P3 each share corners with 1 Cu and 2 P (P–S–P 110 to 111°). Through its 4 S, P2 shares corners with 2 Cu and 2 P (P–S–P 110°). That count leaves out K.", "The relaxed crystal is itself among the listed phases, one from the Materials Project, and the Materials Project or the COD lists a sample in its space group.", "No moments survive from a start with parallel spins.", "The band gap is indirect, from a point near k = (0.43, 0, −0.43) to a point near k = (0.26, 0, 0.19). The least direct gap lies at a point near k = (0.36, 0, 0.02). Here k is in the reciprocal axes of the conventional cell."], "on_the_method": {"known_error": "On compounds with a large volume per atom in our tests, it missed measured formation enthalpies by 0.06 eV per atom and volumes by 1.7% on average. Its competing phases and elements may have used any of our builds. Put on one zero, their energies agreed within 0.13 meV per atom in nine of ten, but about one magnetic run in fifty ended in another state."}}, "run_times": {"relaxation_and_ground_state": ["The learned potential PET-MAD, first guess at the structure, which DFT may not use (60 atoms): 18 s on 4 vCPUs (AMD EPYC).", "r²SCAN+rVV10 single point, 2 runs (60 atoms): 19 s (30 k-points) and 36 s (10 k-points, spin-polarised) on 16 vCPUs (AMD EPYC).", "r²SCAN+rVV10 relaxation (60 atoms, 10 k-points, 7 steps): 44 s on 16 vCPUs (AMD EPYC).", "r²SCAN+rVV10 single point with band energies, 3 runs (60 atoms, 10 k-points): from 52 s (bands at 55 k-points) to 72 s (bands at 49 k-points) on 16 vCPUs (AMD EPYC), summing to 3.0 min.", "Together these used 75 vCPU-minutes."]}}